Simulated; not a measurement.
{"formula": "CaAg4Au4", "space_group": "I4/mmm", "property": "relaxed structure and formation energy", "method": {"name": "r²SCAN", "program": "dft", "known_error": "On alloys and other crystals with few anions or none in our tests, it missed measured formation enthalpies by 0.05 eV per atom and volumes by 1.5% on average. Its competing phases and elements may have used any of our builds. Put on one zero, their energies agreed within 0.13 meV per atom in nine of ten, but about one magnetic run in fifty ended in another state."}, "notes": ["A learned potential took the relaxation's first steps, and DFT finished it. No distortion of lower symmetry was looked for, except any that an order of spins or orbitals brings, so the crystal may be unstable against one.", "The values with spin–orbit coupling rest on a further run, with no atom moved. All the others leave it out.", "The hull is built from a list of measured and predicted phases of these elements, in the same method. Most of those were relaxed by a learned potential and then loosely by DFT, which in a few left the potential's cell as it was.", "In our tests the cohesive energies of 22 transition metals missed by 0.4 eV per atom on average, and a compound carries its elements' errors in proportion.", "The states at the Fermi level are averaged over about 0.1 eV.", "The formation energy is relative to fcc Ca, fcc Ag and fcc Au.", "Our list of phases has no other structure of this formula, so none was compared."], "values": {"formation_energy_eV_per_atom": -0.23, "energy_above_hull_meV_per_atom": 74, "cohesive_energy_eV_per_atom": 3.26, "band_gap_eV": 0.0, "states_at_fermi_level_per_eV_per_atom": 0.31, "unenhanced_sommerfeld_coefficient_mJ_per_K2_per_mol_of_atoms": 0.72, "density_g_per_cm3": 12.63, "volume_Å3_per_atom": 18.39, "magnetic_order": "none", "formation_energy_with_spin_orbit_eV_per_atom": -0.226, "band_gap_with_spin_orbit_eV": 0.0, "states_at_fermi_level_with_spin_orbit_per_eV_per_atom": 0.32, "dimensions_of_bonding": 3, "is_polar": false, "nearest_neighbours_Å": {"Ag–Ag": 2.84, "Au–Au": 2.92, "Ca–Ag": 3.0}, "neighbours": {"Ca": "4 Ag at 3.00 Å and 8 Au at 3.00 Å [cuboctahedron]", "Ag": "5 Ag (1 at 2.84 and 4 at 2.92 Å), 6 Au (2 at 2.92 and 4 at 3.00 Å) and 1 Ca at 3.00 Å [cuboctahedron]", "Au": "4 Au (2 at 2.92 and 2 at 3.00 Å), 6 Ag (2 at 2.92 and 4 at 3.00 Å) and 2 Ca at 3.00 Å [cuboctahedron]"}, "lowest_mixture_of_other_formulas": [{"formula": "Ag3Au", "space_group": "Pm-3m", "share_of_atoms": 0.593, "formation_energy_eV_per_atom": -0.059, "structure_is_from": "the Materials Project"}, {"formula": "Ca2Au7", "space_group": "Cmcm", "share_of_atoms": 0.222, "formation_energy_eV_per_atom": -0.571, "structure_is_by_analogy": true}, {"formula": "CaAu2", "space_group": "Imma", "share_of_atoms": 0.185, "formation_energy_eV_per_atom": -0.763, "structure_is_from": "the Materials Project"}], "energy_above_that_mixture_meV_per_atom": 74}, "structure": {"cell": {"a": 8.831, "c": 4.245}, "sites": [["Ca", "2a", 0, 0, 0], ["Ag", "8i", 0.3392, 0, 0], ["Au", "8h", 0.33, 0.33, 0]], "relaxed_in": "r²SCAN", "before_relaxation": {"source": "a calculated one from the Alexandria database", "space_group": "I4/mmm", "cell": {"a": 8.882, "c": 4.313}, "sites": [["Ca", "2a", 0, 0, 0], ["Ag", "8i", 0.3386, 0, 0], ["Au", "8h", 0.3302, 0.3302, 0]]}}, "notes_on_the_results": {"notes": ["No lower state came from starting with parallel spins."]}, "run_times": {"relaxation_and_ground_state": ["The learned potential PET-MAD, first guess at the structure, which DFT may not use (9 atoms): 14 s on 4 vCPUs (AMD EPYC).", "r²SCAN single point, 5 runs (9 atoms): from 6 s (81 k-points, spin-polarised) to 23 s (648 k-points) on 4 vCPUs, summing to 61 s.", "r²SCAN relaxation (9 atoms, 320 k-points, 8 steps): 11 s on 16 vCPUs (AMD EPYC).", "r²SCAN single point with band energies (9 atoms, 320 k-points, bands at 145 k-points): 8 s on 16 vCPUs (AMD EPYC).", "r²SCAN single point with density of states (9 atoms, 192 k-points, 1,536-point k-mesh for the density of states): 31 s on 4 vCPUs (Intel Xeon).", "r²SCAN+SOC single point with density of states (9 atoms, 192 k-points, 1,536-point k-mesh for the density of states): 23 s on 16 vCPUs (AMD EPYC).", "Together these used 18 vCPU-minutes."]}}